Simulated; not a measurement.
{"formula": "Ta2FeCoRh2Zn2", "space_group": "P-4m2", "property": "electric field gradients and quadrupole couplings", "method": {"name": "r²SCAN", "program": "dft", "known_error": "In our tests on 74 crystals, none a known magnet or with a U, 83 quadrupole couplings lay typically 10% from the measured ones, but small ones can be far off, and in four salts with nearly degenerate d orbitals Fe's Mössbauer splittings were mostly 1.6 to 3 times too large."}, "notes": ["The gradients are for atoms at rest. Vzz is the tensor's principal value of largest size. A coupling is the size of eQVzz/h, for the isotope's tabulated quadrupole moment Q (Stone, IAEA, INDC(NDS)-0833, 2021). A site's number counts its element's sites in the structure's order.", "Spin–orbit coupling is left out, which can move the gradients at and beside Ta. In our tests it moved some heavy elements' by next to nothing, and Bi's in Bi₂Se₃ by over half.", "The gradients are those of the magnetic state, whose order, uneven filling of the orbitals or slight distortion can give a site a gradient or an asymmetry that the structure's symmetry forbids. Where it makes a site's atoms differ, the largest is given. An NQR line leaves out the hyperfine field of that order, which would split it.", "The remaining notes are on the crystal's structure and ground state.", "r²SCAN puts the magnetic metals Cr, Fe and Co too low in energy beside many of their compounds, so one that has been made can seem unstable, most of all where that element is among its competing phases.", "r²SCAN can give a metal moments that are too large, or that the real one lacks, and can choose the wrong order."], "caution": "Some of these results are doubtful; see the notes after them.", "values": {"sites": {"Ta": {"Vzz_1e21_V_per_m2": 1.79, "asymmetry": 0.82, "isotope": "181Ta", "quadrupole_coupling_size_MHz": 137, "highest_NQR_line_MHz": 27.2}, "Fe": {"Vzz_1e21_V_per_m2": -1.39, "asymmetry": 0.0}, "Co": {"Vzz_1e21_V_per_m2": -0.11, "asymmetry": 0.0, "Vzz_axis": "along c", "isotope": "59Co", "quadrupole_coupling_size_MHz": 1.12, "highest_NQR_line_MHz": 0.241}, "Rh1": {"Vzz_1e21_V_per_m2": null}, "Rh2": {"Vzz_1e21_V_per_m2": -0.42, "asymmetry": 0.0}, "Zn": {"Vzz_1e21_V_per_m2": -0.43, "asymmetry": 0.02, "isotope": "67Zn", "quadrupole_coupling_size_MHz": 1.26, "highest_NQR_line_MHz": 0.377}}}, "structure": {"cell": {"a": 4.271, "c": 6.07}, "sites": [["Ta", "2g", 0, 0.5, 0.2483], ["Fe", "1a", 0, 0, 0], ["Co", "1c", 0.5, 0.5, 0.5], ["Rh", "1b", 0.5, 0.5, 0], ["Rh", "1d", 0, 0, 0.5], ["Zn", "2g", 0, 0.5, 0.749]], "relaxed_in": "r²SCAN", "starting_structure": "a calculated one from the Open Quantum Materials Database"}, "ground_state": {"method": "r²SCAN", "program": "dft", "energy_above_hull_meV_per_atom": 67, "magnetic_order": "ferrimagnetic"}, "notes_on_the_results": {"notes": ["In 10²¹ V/m², Vzz comes out as −0.01 (asymmetry 0.00) at Rh1. That isn't given as a value, since it changes much with the k-points.", "At Co, a coarser mesh of k-points changes the gradient by 15%.", "By Löwdin's projections, Co's d orbitals hold 7.87 electrons, and dxy + dx²−y² − (dxz + dyz)/2 − dz² is −0.01, with z along the axis of Vzz. These counts move charge from anions to cations, so they compare only between sites with like neighbours, and to about 0.03 electron. A positive imbalance makes Vzz more positive, but uneven p orbitals, which aren't counted, often outweigh it.", "At Ta, Fe, Rh2 and Zn, a coarser mesh of k-points may change the gradient by up to a quarter, or by 0.04 × 10²¹ V/m² where it is small.", "Where the asymmetry is near 1, Vzz's sign and axis say little."]}, "run_times": {"this_property": ["r²SCAN single point with electric field gradients, 2 runs (8 atoms, spin-polarised): 85 s (1,694 k-points) and 2.7 min (3,528 k-points) on 16 vCPUs (AMD EPYC).", "r²SCAN single point (8 atoms, 768 k-points, spin-polarised): 2.8 min on 4 vCPUs (AMD EPYC).", "Together these used 77 vCPU-minutes."]}}